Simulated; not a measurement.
{"material": "amorphous Si₂Y₂O₇ on monolayer WSe₂", "family": "amorphous insulators on monolayer channels", "design": {"channel": "WSe2", "host": "Y", "guest": "Si", "share": 0.5, "nitrogen": 0}, "what": "one periodic stack of amorphous Si₂Y₂O₇ and monolayer WSe₂, with two interfaces", "formula": "W12Y24H8O88Se24Si24", "method": "A stack is periodic, with one perfect trigonal prismatic sheet of 12 formula units between the two faces of a film of the insulator. The film was melted and quenched alone by the learned potential PET-MAD, with every mass set to 25 u, and four hydrogens on each face, which extra anions balance (two H₂O in an oxide). Restraints kept it within 21 Å, the anions apart, and each hydrogen on an anion near its face. That potential, with D3's dispersion, laid the sheet on the film and set the stack's height. Then r²SCAN+rVV10 relaxed its atoms for up to about eight steps at Γ, and r²SCAN at one other k-point lined up the sheet and the film's middle by the potentials at their atoms. The insulator's edges are medians over 6 cells of the glass alone, which PET-MAD quenched and r²SCAN relaxed. They are from PBE0 with 1/ε∞ of exact exchange, in one snapshot of PET-MAD's zero-point and 300 K vibrations. The sheet is cut from the 2H crystal, as r²SCAN+rVV10 relaxes that. Its edges are the free sheet's in HSE06, each moved as spin–orbit coupling moves r²SCAN's. The code is our DFT code, but for the crystal, the spin–orbit shifts and the glass's ε∞, which are VASP's.", "check_against_measurements": {"summary": "This method failed its check, against 20 barriers for holes by photoemission on MoS₂ and WS₂ of one or more layers. A change of insulator was 1.31 eV off (root mean square), where 0.5 was allowed and predicting no change gives 1.28. The values were 1.0 eV off, and the worst, one each of TiO₂ and ZnO, 2.5 eV. Three changes of channel on silica were 0.95 eV off, against 0.57. Six conduction edges by internal photoemission were from 0.4 eV too low to 1.4 eV too high. These figures are from before hydrogen was tethered to the anions in the melt. The channel's gap, which the barrier for electrons subtracts, is unchecked, as are the density, the permittivity and the bonds.", "properties": {}}, "caveats": ["The barriers rest on the dipoles of the film's faces, which the potential and the assumed amount of hydrogen set, and the standard errors leave that out. The potential feels no long-range field, and nothing keeps a film unpolarised. So a stack's barriers are for the film's middle, between faces whose own can differ by 2 eV. An insulator that is grown on a sheet may meet it quite differently, and its screening of the sheet's gap isn't included.", "A stack has a gap if r²SCAN gives it over 0.3 eV at its one k-point. The others are averaged in, and the mean is unsound if they are the majority.", "By our own rule, a cell is partly crystallised if its cations' strongest Bragg peak is over half a perfect crystal's. Glassy ones have 0.15 to 0.4 of it, and some lie between.", "The hybrid's gaps of these glasses can miss those of real films by about 2 eV either way. Silica's is 9.9 eV against a measured 8.9 (Afanas'ev and Stesmans, 2000).", "The quick quench leaves defects in some films, such as molecules of water, or silicon with under four anions."], "against_photoemission": "This very pair wasn't compared. In the check's SiO₂ on multilayer WSe₂, the insulator's conduction edge over the channel's valence edge is 0.41 eV below one group's measured value. This design may miss by another amount.", "this_stack": {"electron_barrier_ev": 2.214, "hole_barrier_ev": 3.317, "r2scan_gap_at_one_k_point_ev": 2.269}, "mean_of_all_stacks": {"electron_barrier_ev": 1.952, "hole_barrier_ev": 3.581, "percent_with_a_gap": 100.0}, "partly_crystallised": false, "strongest_bragg_peak_of_the_cations": 0.192, "closest_pair_across_without_hydrogen": {"atoms": "Se–O", "angstrom": 3.13}, "hydrogens_on_no_anion": 0, "oxygens_with_two_or_more_hydrogens": 0, "silicons_with_under_four_anions": 0, "quench_ps": 14.7, "structure_from_learned_potential": {"lattice_angstrom": [[11.424, 0.0, 0.0], [-5.712, 9.894, 0.0], [0.0, 0.0, 26.802]], "sites_fractional": [["W", 0.1548, 0.6542, 0.071], ["Se", 0.8218, 0.3223, 0.0074], ["Se", 0.821, 0.3218, 0.1309], ["W", 0.3217, 0.989, 0.0707], ["Se", 0.9904, 0.6563, 0.0087], ["Se", 0.9881, 0.6546, 0.1328], ["W", 0.1572, 0.155, 0.0699], ["Se", 0.8222, 0.8209, 0.0084], ["Se", 0.8221, 0.822, 0.1329], ["W", 0.3223, 0.4881, 0.0704], ["Se", 0.9887, 0.1543, 0.0087], ["Se", 0.9897, 0.1574, 0.1306], ["W", 0.4898, 0.8213, 0.0711], ["Se", 0.1564, 0.4896, 0.0081], ["Se", 0.1543, 0.4868, 0.1323], ["W", 0.4891, 0.3224, 0.0702], ["Se", 0.1557, 0.9874, 0.0083], ["Se", 0.1553, 0.9891, 0.1326], ["W", 0.6556, 0.6547, 0.0708], ["Se", 0.3231, 0.3223, 0.0079], ["Se", 0.3221, 0.3214, 0.1325], ["W", 0.821, 0.9868, 0.0702], ["Se", 0.4896, 0.6553, 0.0086], ["Se", 0.4884, 0.6539, 0.133], ["W", 0.6551, 0.1553, 0.0696], ["Se", 0.322, 0.8206, 0.0098], ["Se", 0.3224, 0.8222, 0.1328], ["W", 0.822, 0.4892, 0.0698], ["Se", 0.4878, 0.1546, 0.0081], ["Se", 0.4895, 0.1558, 0.1322], ["W", 0.9887, 0.8219, 0.0708], ["Se", 0.6555, 0.4892, 0.008], ["Se", 0.6559, 0.4879, 0.1326], ["W", 0.9886, 0.3237, 0.0696], ["Se", 0.6547, 0.987, 0.0082], ["Se", 0.6566, 0.9901, 0.1325], ["O", 0.9215, 0.3067, 0.2249], ["O", 0.3203, 0.96, 0.8066], ["O", 0.6587, 0.0457, 0.3031], ["O", 0.421, 0.6687, 0.5664], ["O", 0.8174, 0.158, 0.7403], ["O", 0.409, 0.9618, 0.9016], ["Y", 0.4894, 0.1504, 0.7687], ["Si", 0.5447, 0.0056, 0.6549], ["O", 0.9439, 0.1174, 0.3365], ["O", 0.0759, 0.1201, 0.8527], ["Si", 0.0539, 0.1954, 0.4534], ["O", 0.6862, 0.6413, 0.7265], ["O", 0.9315, 0.2285, 0.8964], ["O", 0.448, 0.0543, 0.6288], ["Si", 0.0458, 0.9438, 0.7121], ["O", 0.5812, 0.1021, 0.5405], ["Y", 0.7575, 0.9068, 0.2928], ["O", 0.4969, 0.8478, 0.6411], ["O", 0.4003, 0.2633, 0.5903], ["O", 0.3876, 0.0071, 0.3029], ["O", 0.2543, 0.3291, 0.2815], ["O", 0.7155, 0.7086, 0.6293], ["O", 0.4303, 0.4271, 0.7169], ["O", 0.1822, 0.1092, 0.3526], ["O", 0.6923, 0.2891, 0.4099], ["O", 0.4495, 0.2931, 0.8165], ["Si", 0.591, 0.4648, 0.4992], ["O", 0.6343, 0.5419, 0.447], ["Y", 0.8932, 0.1111, 0.6689], ["Y", 0.7742, 0.1072, 0.3886], ["O", 0.0138, 0.9719, 0.7686], ["O", 0.0065, 0.7069, 0.7931], ["Si", 0.0719, 0.4472, 0.4098], ["O", 0.1458, 0.0887, 0.5657], ["Y", 0.3582, 0.2205, 0.3017], ["O", 0.3946, 0.8606, 0.4587], ["O", 0.2148, 0.2694, 0.4555], ["O", 0.9326, 0.0513, 0.2434], ["Y", 0.5967, 0.2592, 0.5867], ["Y", 0.875, 0.7144, 0.5749], ["Y", 0.3842, 0.5477, 0.2765], ["O", 0.6745, 0.5385, 0.55], ["O", 0.1036, 0.5067, 0.5341], ["O", 0.9264, 0.8395, 0.854], ["O", 0.5558, 0.3061, 0.5019], ["Si", 0.414, 0.9267, 0.8436], ["Y", 0.1972, 0.7844, 0.755], ["O", 0.3188, 0.6592, 0.3341], ["Y", 0.5513, 0.5175, 0.7898], ["O", 0.99, 0.1472, 0.509], ["Y", 0.3072, 0.6537, 0.4976], ["O", 0.3749, 0.5752, 0.6523], ["Y", 0.6659, 0.9579, 0.7668], ["O", 0.3569, 0.7619, 0.8377], ["O", 0.9182, 0.5789, 0.515], ["O", 0.7603, 0.5874, 0.8174], ["Si", 0.6199, 0.5477, 0.3142], ["O", 0.9047, 0.4217, 0.7571], ["O", 0.1842, 0.939, 0.7106], ["O", 0.2039, 0.0395, 0.2562], ["O", 0.1769, 0.5138, 0.2619], ["O", 0.0128, 0.295, 0.8049], ["O", 0.4706, 0.67, 0.4472], ["O", 0.852, 0.0243, 0.8242], ["O", 0.757, 0.9017, 0.7006], ["O", 0.2384, 0.6986, 0.6228], ["O", 0.7349, 0.7012, 0.3041], ["O", 0.7247, 0.0819, 0.4648], ["Si", 0.9707, 0.1799, 0.8462], ["Y", 0.2668, 0.4712, 0.7197], ["O", 0.9955, 0.5239, 0.4299], ["O", 0.7003, 0.1052, 0.6351], ["Si", 0.6151, 0.334, 0.3714], ["Si", 0.0975, 0.6949, 0.6353], ["O", 0.1502, 0.7516, 0.4809], ["Si", 0.3944, 0.6745, 0.7983], ["O", 0.5114, 0.5709, 0.3502], ["Si", 0.991, 0.0375, 0.5511], ["Si", 0.5394, 0.0722, 0.3236], ["Y", 0.3171, 0.2082, 0.5136], ["O", 0.2248, 0.8748, 0.3938], ["O", 0.8339, 0.338, 0.5591], ["O", 0.5525, 0.7697, 0.2569], ["O", 0.3152, 0.0334, 0.4764], ["Y", 0.4054, 0.4664, 0.4221], ["Y", 0.4758, 0.7973, 0.3892], ["O", 0.0682, 0.4474, 0.3482], ["Y", 0.5502, 0.1182, 0.4625], ["Y", 0.2607, 0.0672, 0.6351], ["O", 0.5566, 0.7444, 0.7932], ["Y", 0.5032, 0.5152, 0.599], ["O", 0.992, 0.2851, 0.4269], ["O", 0.6985, 0.8809, 0.3756], ["O", 0.5407, 0.0263, 0.3826], ["Si", 0.755, 0.7614, 0.6865], ["O", 0.6039, 0.4196, 0.6478], ["O", 0.9123, 0.8841, 0.533], ["Y", 0.8462, 0.5651, 0.7364], ["O", 0.9269, 0.7175, 0.434], ["O", 0.4102, 0.1958, 0.6996], ["Y", 0.1601, 0.8891, 0.3209], ["O", 0.0943, 0.8258, 0.6135], ["O", 0.6997, 0.4929, 0.3506], ["O", 0.1008, 0.6822, 0.3052], ["Si", 0.9703, 0.9766, 0.8245], ["O", 0.4379, 0.4434, 0.5112], ["O", 0.3457, 0.5147, 0.8025], ["Si", 0.5172, 0.3568, 0.6981], ["O", 0.5869, 0.237, 0.3209], ["Y", 0.0445, 0.2758, 0.2754], ["Si", 0.9426, 0.3072, 0.7523], ["O", 0.0662, 0.0638, 0.6753], ["O", 0.3124, 0.6752, 0.7475], ["O", 0.5345, 0.0103, 0.7165], ["O", 0.9163, 0.7977, 0.6945], ["Si", 0.0248, 0.0464, 0.3628], ["O", 0.625, 0.3787, 0.7433], ["O", 0.9453, 0.6431, 0.8911], ["O", 0.969, 0.5687, 0.6049], ["Si", 0.9945, 0.6451, 0.4612], ["Si", 0.1638, 0.588, 0.3116], ["O", 0.9869, 0.0555, 0.4218], ["O", 0.0493, 0.3262, 0.7071], ["O", 0.9513, 0.8895, 0.3463], ["O", 0.4633, 0.3076, 0.3835], ["O", 0.5253, 0.4485, 0.2715], ["Si", 0.9632, 0.4877, 0.5518], ["Y", 0.7709, 0.7255, 0.3944], ["O", 0.5631, 0.0251, 0.8205], ["O", 0.2216, 0.5115, 0.431], ["Si", 0.3824, 0.7014, 0.6207], ["O", 0.9006, 0.0626, 0.5919], ["Si", 0.2665, 0.8874, 0.4503], ["Si", 0.9071, 0.6906, 0.8395], ["O", 0.0594, 0.6578, 0.6935], ["Y", 0.7756, 0.1246, 0.5426], ["H", 0.922, 0.0451, 0.2077], ["H", 0.9493, 0.4006, 0.2207], ["H", 0.1272, 0.0474, 0.2456], ["H", 0.5131, 0.8246, 0.2483], ["H", 0.9395, 0.1909, 0.9279], ["H", 0.9285, 0.5519, 0.892], ["H", 0.3701, 0.2554, 0.8373], ["H", 0.3537, 0.8898, 0.9245]]}, "structure_after_r2scan": {"lattice_angstrom": [[11.424, 0.0, 0.0], [-5.712, 9.894, 0.0], [0.0, 0.0, 26.802]], "sites_fractional": [["W", 0.0922, 0.6477, 0.078], ["Se", 0.7571, 0.3146, 0.015], ["Se", 0.7594, 0.3154, 0.1404], ["W", 0.259, 0.9816, 0.0783], ["Se", 0.9252, 0.6479, 0.0159], ["Se", 0.9253, 0.6477, 0.1404], ["W", 0.0926, 0.1476, 0.0774], ["Se", 0.758, 0.8138, 0.0158], ["Se", 0.7591, 0.8146, 0.1408], ["W", 0.2568, 0.4802, 0.0778], ["Se", 0.9242, 0.147, 0.0161], ["Se", 0.9253, 0.1514, 0.1386], ["W", 0.4256, 0.8149, 0.0787], ["Se", 0.0924, 0.4824, 0.0149], ["Se", 0.0901, 0.4806, 0.1403], ["W", 0.4256, 0.3149, 0.0783], ["Se", 0.0924, 0.9806, 0.0154], ["Se", 0.0918, 0.981, 0.14], ["W", 0.5921, 0.6474, 0.0785], ["Se", 0.2593, 0.3147, 0.0156], ["Se", 0.2575, 0.3139, 0.1405], ["W", 0.7572, 0.98, 0.0781], ["Se", 0.4254, 0.648, 0.0164], ["Se", 0.4235, 0.6454, 0.1406], ["W", 0.5925, 0.1483, 0.0782], ["Se", 0.2595, 0.815, 0.0162], ["Se", 0.2581, 0.8144, 0.1409], ["W", 0.758, 0.4808, 0.0779], ["Se", 0.4257, 0.1483, 0.016], ["Se", 0.4259, 0.1483, 0.1408], ["W", 0.9253, 0.8147, 0.0779], ["Se", 0.5916, 0.4814, 0.0158], ["Se", 0.5925, 0.4809, 0.1408], ["W", 0.9249, 0.317, 0.0771], ["Se", 0.5914, 0.9807, 0.016], ["Se", 0.5925, 0.9819, 0.141], ["O", 0.9084, 0.3076, 0.2412], ["O", 0.3338, 0.9587, 0.805], ["O", 0.6735, 0.0448, 0.3006], ["O", 0.4398, 0.6727, 0.5638], ["O", 0.8305, 0.1596, 0.739], ["O", 0.4188, 0.9533, 0.9007], ["Y", 0.5007, 0.1494, 0.7668], ["Si", 0.5589, 0.0061, 0.653], ["O", 0.9641, 0.1238, 0.3341], ["O", 0.0863, 0.1205, 0.8527], ["Si", 0.0714, 0.2, 0.4508], ["O", 0.7043, 0.6429, 0.7244], ["O", 0.9334, 0.2217, 0.8958], ["O", 0.4629, 0.0543, 0.626], ["Si", 0.0646, 0.9482, 0.7108], ["O", 0.5976, 0.1045, 0.5378], ["Y", 0.7758, 0.9098, 0.2903], ["O", 0.5128, 0.8483, 0.6397], ["O", 0.4188, 0.2678, 0.5881], ["O", 0.4031, 0.0052, 0.3003], ["O", 0.2711, 0.335, 0.2856], ["O", 0.7351, 0.7113, 0.6275], ["O", 0.4497, 0.4294, 0.7133], ["O", 0.2004, 0.1097, 0.352], ["O", 0.7123, 0.2913, 0.4063], ["O", 0.4637, 0.2944, 0.8138], ["Si", 0.609, 0.4685, 0.4968], ["O", 0.6523, 0.5464, 0.4448], ["Y", 0.9088, 0.1138, 0.6674], ["Y", 0.7923, 0.1122, 0.3852], ["O", 0.0333, 0.9788, 0.7672], ["O", 0.0247, 0.7097, 0.7907], ["Si", 0.091, 0.4524, 0.4064], ["O", 0.1644, 0.094, 0.5632], ["Y", 0.374, 0.2241, 0.3002], ["O", 0.4114, 0.8628, 0.456], ["O", 0.2324, 0.2735, 0.4532], ["O", 0.9603, 0.0508, 0.2431], ["Y", 0.6149, 0.2616, 0.5841], ["Y", 0.8929, 0.7172, 0.5721], ["Y", 0.4021, 0.5514, 0.2741], ["O", 0.6921, 0.5409, 0.5478], ["O", 0.121, 0.508, 0.5313], ["O", 0.9442, 0.841, 0.8517], ["O", 0.5737, 0.3098, 0.4994], ["Si", 0.4263, 0.924, 0.8421], ["Y", 0.2149, 0.7852, 0.7522], ["O", 0.3355, 0.6612, 0.3306], ["Y", 0.5691, 0.5189, 0.7875], ["O", 0.0072, 0.1512, 0.5065], ["Y", 0.3259, 0.6568, 0.4947], ["O", 0.3891, 0.5751, 0.6491], ["Y", 0.6787, 0.9583, 0.7646], ["O", 0.3698, 0.7595, 0.8341], ["O", 0.9345, 0.5795, 0.5121], ["O", 0.7786, 0.5886, 0.8158], ["Si", 0.6383, 0.5508, 0.3114], ["O", 0.9232, 0.425, 0.755], ["O", 0.2029, 0.9427, 0.7093], ["O", 0.2208, 0.0456, 0.2544], ["O", 0.1955, 0.5153, 0.2579], ["O", 0.0213, 0.2935, 0.8056], ["O", 0.4897, 0.6747, 0.4443], ["O", 0.8635, 0.0216, 0.8224], ["O", 0.7735, 0.9033, 0.699], ["O", 0.2556, 0.702, 0.6197], ["O", 0.7534, 0.7041, 0.3011], ["O", 0.7427, 0.0868, 0.4616], ["Si", 0.9784, 0.1767, 0.8462], ["Y", 0.2839, 0.4698, 0.7167], ["O", 0.0151, 0.5296, 0.4267], ["O", 0.7149, 0.1058, 0.634], ["Si", 0.6335, 0.3362, 0.3685], ["Si", 0.1143, 0.6974, 0.6324], ["O", 0.1664, 0.7557, 0.4792], ["Si", 0.4107, 0.6742, 0.795], ["O", 0.5326, 0.5758, 0.348], ["Si", 0.0094, 0.0439, 0.5492], ["Si", 0.5551, 0.0727, 0.3207], ["Y", 0.3353, 0.2118, 0.5106], ["O", 0.24, 0.8726, 0.3912], ["O", 0.8509, 0.339, 0.5567], ["O", 0.5713, 0.7729, 0.2554], ["O", 0.3331, 0.0368, 0.4731], ["Y", 0.4238, 0.4706, 0.419], ["Y", 0.4924, 0.8002, 0.3857], ["O", 0.0862, 0.4517, 0.3451], ["Y", 0.5683, 0.1227, 0.4592], ["Y", 0.278, 0.0704, 0.6324], ["O", 0.5731, 0.7454, 0.7909], ["Y", 0.5205, 0.516, 0.5968], ["O", 0.0107, 0.2905, 0.4242], ["O", 0.7165, 0.8848, 0.3727], ["O", 0.5571, 0.029, 0.3801], ["Si", 0.7737, 0.7641, 0.6848], ["O", 0.6254, 0.4218, 0.6456], ["O", 0.9286, 0.8892, 0.5323], ["Y", 0.8637, 0.5672, 0.7345], ["O", 0.9427, 0.7215, 0.4322], ["O", 0.4292, 0.198, 0.6967], ["Y", 0.1781, 0.8909, 0.3181], ["O", 0.1109, 0.8286, 0.611], ["O", 0.7176, 0.4943, 0.3473], ["O", 0.1184, 0.6847, 0.3012], ["Si", 0.9854, 0.9783, 0.823], ["O", 0.4558, 0.4467, 0.509], ["O", 0.3631, 0.5147, 0.799], ["Si", 0.537, 0.3588, 0.6955], ["O", 0.6009, 0.2372, 0.3182], ["Y", 0.0594, 0.2781, 0.2718], ["Si", 0.9572, 0.3075, 0.7518], ["O", 0.0835, 0.0667, 0.6734], ["O", 0.3309, 0.6757, 0.7438], ["O", 0.5459, 0.0096, 0.7146], ["O", 0.935, 0.8018, 0.6936], ["Si", 0.0428, 0.0503, 0.3604], ["O", 0.642, 0.3802, 0.7416], ["O", 0.9683, 0.6476, 0.889], ["O", 0.9868, 0.5711, 0.6018], ["Si", 0.0115, 0.6487, 0.4585], ["Si", 0.1806, 0.5894, 0.3075], ["O", 0.0035, 0.0598, 0.4193], ["O", 0.0656, 0.3249, 0.7075], ["O", 0.9669, 0.8935, 0.3436], ["O", 0.483, 0.3108, 0.3827], ["O", 0.5414, 0.4508, 0.2692], ["Si", 0.9802, 0.4888, 0.5489], ["Y", 0.7875, 0.7296, 0.3912], ["O", 0.5758, 0.023, 0.8196], ["O", 0.2411, 0.5165, 0.4276], ["Si", 0.3989, 0.7032, 0.618], ["O", 0.9212, 0.0714, 0.5902], ["Si", 0.2832, 0.8894, 0.4477], ["Si", 0.9261, 0.6923, 0.8376], ["O", 0.0762, 0.6605, 0.6907], ["Y", 0.7903, 0.1242, 0.5396], ["H", 0.9636, 0.028, 0.2086], ["H", 0.8928, 0.3824, 0.239], ["H", 0.1408, 0.0512, 0.2469], ["H", 0.5335, 0.8291, 0.2464], ["H", 0.9205, 0.1745, 0.927], ["H", 0.9489, 0.5557, 0.8915], ["H", 0.3883, 0.2602, 0.8365], ["H", 0.3434, 0.8901, 0.9206]]}, "definitions": "The barrier for holes is the channel's valence edge less the insulator's, and that for electrons is the insulator's conduction edge less the channel's. By our own rule, the glass's valence edge passes over one filled level for every 20 anions, which in oxides usually puts it 0.2 to 0.7 eV under the highest, and with nitrogen can put it further. Its conduction edge passes over up to as many empty levels that are spread over fewer than ten atoms.", "run_times": ["r²SCAN and HSE06 on the channel in our DFT code, 2 runs (3 to 12 atoms): 24 to 45 s each on 16 vCPUs (AMD EPYC, Intel Xeon).", "melt, quench and vibrations of the glass with PET-MAD, 6 runs (110 atoms): 1,613 to 2,934 s each on 4 vCPUs (AMD EPYC).", "r²SCAN relaxation of the glass in our DFT code, 6 runs (110 atoms): 93 to 789 s each on 16 vCPUs (AMD EPYC, Intel Xeon).", "levels of the glass in our DFT code, once with HSE06 and twice with dielectric-dependent PBE0, 6 runs (110 atoms): 239 to 396 s each on 16 vCPUs (AMD EPYC, Intel Xeon).", "melt and quench of the film with PET-MAD, 16 runs (144 atoms): 1,553 to 2,821 s each on 4 vCPUs (AMD EPYC).", "relaxation of the sheet on the film with PET-MAD and D3, 16 runs (180 atoms): 412 to 850 s each on 4 vCPUs (AMD EPYC).", "r²SCAN+rVV10 relaxation of the stack in our DFT code, 16 runs (180 atoms): 55 to 160 s each on 16 vCPUs (AMD EPYC, Intel Xeon)."]}